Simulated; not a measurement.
{"formula": "Ca3Pd4Sn2", "space_group": "C2/m", "property": "electric field gradients and quadrupole couplings", "method": {"name": "r²SCAN", "program": "our DFT code", "known_error": "In our tests on 74 crystals, 83 quadrupole couplings of various elements lay typically 10% from the measured ones, and within 25% four times in five, though small ones can be far off."}, "notes": ["The gradients are for atoms at rest. Vzz is the tensor's principal value of largest size. A coupling is the size of eQVzz/h, for the isotope's tabulated quadrupole moment Q (Stone, IAEA, INDC(NDS)-0833, 2021). A site's number counts its element's sites in the structure's order.", "Spin–orbit coupling is left out, which can move the gradients at and beside Sn. In our tests it moved some heavy elements' by next to nothing, and Bi's in Bi₂Se₃ by over half."], "caution": "Some of these results are doubtful; see the notes after them.", "structure": {"cell": {"a": 10.351, "b": 4.535, "c": 8.771, "beta": 97.91}, "sites": [["Ca", "2a", 0, 0, 0], ["Ca", "4i", 0.3751, 0, 0.6117], ["Pd", "4i", 0.0876, 0, 0.6325], ["Pd", "4i", 0.2731, 0, 0.9132], ["Sn", "4i", 0.3186, 0, 0.2231]], "relaxed_in": "r²SCAN", "starting_structure": "a calculated one from the Alexandria database"}, "values": {"sites": {"Ca1": {"Vzz_1e21_V_per_m2": -3.11, "asymmetry": 0.66, "Vzz_axis": "towards a neighbouring Pd", "isotope": "43Ca", "quadrupole_coupling_size_MHz": 3.07, "highest_NQR_line_MHz": 0.628}, "Ca2": {"Vzz_1e21_V_per_m2": -2.05, "asymmetry": 0.72, "Vzz_axis": "at 28° to its shortest bond (to Pd)", "isotope": "43Ca", "quadrupole_coupling_size_MHz": 2.03, "highest_NQR_line_MHz": 0.41}, "Pd1": {"Vzz_1e21_V_per_m2": 11.7, "asymmetry": 0.73, "isotope": "105Pd", "quadrupole_coupling_size_MHz": 186, "highest_NQR_line_MHz": 51.5}, "Pd2": {"Vzz_1e21_V_per_m2": 8.98, "asymmetry": 0.2, "isotope": "105Pd", "quadrupole_coupling_size_MHz": 143, "highest_NQR_line_MHz": 42.7}, "Sn": {"Vzz_1e21_V_per_m2": 13.9, "asymmetry": 0.2}}}, "ground_state": {"method": "r²SCAN", "program": "our DFT code", "energy_above_hull_meV_per_atom": 48, "magnetic_order": "none"}, "notes_on_the_results": {"notes": ["The gradient at Pd1 and Pd2 is what is left of large parts that cancel. In our repeats of gradients over 0.3 × 10²¹ V/m² that passed our other checks, our DFT code's and VASP's sizes differed by over a quarter at 3 of 36 sites of Pd and 12 of 55 of Pt.", "At Pd1, Pd2 and Sn, a coarser mesh of k-points may change the gradient by up to a quarter, or by 0.04 × 10²¹ V/m² where it is small."]}, "run_times": {"this_property": ["Our DFT code, r²SCAN single point with electric field gradients, 2 runs (9 atoms): 19 s (960 k-points) and 39 s (2,160 k-points) on 16 vCPUs (AMD EPYC)."]}}